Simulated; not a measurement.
{"formula": "NH4V(HPO3)2", "space_group": "Cmc2_1", "property": "a calculation that gave no result", "of": {"calculation": "harmonic phonons", "settings": {"functional": "r2SCAN+U", "listed": true}}, "method": {"name": "harmonic phonons, for the crystal as relaxed in r²SCAN+U+rVV10 (U = 1 eV on V)", "program": "dft"}, "notes": ["The remaining notes are on the crystal's structure and ground state.", "In our tests on oxides, the gap in r²SCAN with a U missed measured ones by 0.5 eV on average, and was about as often too wide as too narrow.", "r²SCAN+U+rVV10 can choose the wrong magnetic order, or give one to a crystal that really has none.", "With a U, an order of the d orbitals can distort a crystal far more than it really does."], "structure": {"cell": {"a": 5.306, "b": 9.335, "c": 12.364}, "sites": [["N", "4a", 0, 0.1719, 0], ["H", "4a", 0, 0.0973, 0.0619], ["H", "4a", 0, 0.1712, 0.5501], ["H", "4a", 0, 0.2706, 0.0347], ["H", "4a", 0, 0.5, 0.2339], ["H", "8b", 0.1602, 0.1617, 0.9538], ["V", "4a", 0, 0.1702, 0.2916], ["P", "4a", 0, 0.1625, 0.663], ["P", "4a", 0, 0.4963, 0.8465], ["O", "4a", 0, 0.0024, 0.6875], ["O", "4a", 0, 0.3495, 0.3904], ["O", "8b", 0.2373, 0.4173, 0.8846], ["O", "8b", 0.2381, 0.2387, 0.7002]], "relaxed_in": "r²SCAN+U+rVV10 (U = 1 eV on V)", "starting_structure": "a calculated one from the Materials Cloud three-dimensional crystals database, as copied in the data set Massive Atomic Diversity"}, "ground_state": {"method": "r²SCAN+U+rVV10", "program": "dft", "energy_above_hull_meV_per_atom": 0, "magnetic_order": "antiferromagnetic"}, "notes_on_the_results": {"notes": ["The script that sets up and analyses its runs stopped with an error, which tells nothing about the crystal or the program.", "The remaining notes are on the crystal's structure and ground state.", "The crystal's relaxation began in space group P6_3mc with 32 atoms in the primitive cell, and didn't keep that symmetry."]}, "run_times": {"this_calculation": ["r²SCAN+U+rVV10 single point, 438 runs (spin-polarised): from 44 s (64 atoms, 48 k-points) to 6.2 min (128 atoms, 24 k-points) on 16 vCPUs, summing to 14 h.", "PBEsol+U single point, 2 runs (64 atoms, 16 k-points, spin-polarised): 19 to 20 s each on 16 vCPUs (AMD EPYC).", "PBEsol+U search for the lowest filling of the orbitals (64 atoms, 4 k-points, spin-polarised, light settings): 83 s on 4 vCPUs (AMD EPYC).", "PBEsol+U relaxation, 2 runs (64 atoms, spin-polarised): 54 s (60 k-points, 2 steps) and 2.5 min (16 k-points, 19 steps) on 16 vCPUs (AMD EPYC).", "PBEsol+U single point with band energies, 2 runs (64 atoms, 60 k-points, spin-polarised): 59 s (bands at 16 k-points) and 99 s (bands at 57 k-points) on 16 vCPUs (AMD EPYC).", "PBEsol+U DFPT permittivity and Born charges with their ground state (64 atoms, 36 k-points, 96-point k-mesh for the field's response in a reduced basis, spin-polarised): 12 min on 32 vCPUs (AMD EPYC).", "Together these used 230 vCPU-hours."]}}